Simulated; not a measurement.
{"formula": "La3Au2In4", "space_group": "C2/m", "property": "electric field gradients and quadrupole couplings", "method": {"name": "r²SCAN", "program": "dft", "known_error": "These runs use's own PAW data, which differ from the ground state's."}, "notes": ["The gradients are for atoms at rest. Vzz is the tensor's principal value of largest size. A coupling is the size of eQVzz/h, for the isotope's tabulated quadrupole moment Q (Stone, IAEA, INDC(NDS)-0833, 2021). A site's number counts its element's sites in the structure's order.", "Spin–orbit coupling is left out, which can move the gradients at and beside Au and In. In our tests it moved some heavy elements' by next to nothing, and Bi's in Bi₂Se₃ by over half."], "values": {"sites": {"La1": {"Vzz_1e21_V_per_m2": -4.06, "asymmetry": 0.5, "isotope": "139La", "quadrupole_coupling_size_MHz": 20.2, "highest_NQR_line_MHz": 4.22}, "La2": {"Vzz_1e21_V_per_m2": 4.22, "asymmetry": 0.77, "isotope": "139La", "quadrupole_coupling_size_MHz": 21.0, "highest_NQR_line_MHz": 4.22}, "Au": {"Vzz_1e21_V_per_m2": 37.7, "asymmetry": 0.17, "Vzz_axis": "at 89° to its shortest bond (to In)", "isotope": "197Au", "quadrupole_coupling_size_MHz": 499, "highest_NQR_line_MHz": 251}, "In1": {"Vzz_1e21_V_per_m2": 7.49, "asymmetry": 0.45, "isotope": "115In", "quadrupole_coupling_size_MHz": 140, "highest_NQR_line_MHz": 22.9}, "In2": {"Vzz_1e21_V_per_m2": 8.91, "asymmetry": 0.52, "isotope": "115In", "quadrupole_coupling_size_MHz": 166, "highest_NQR_line_MHz": 27.1}}}, "structure": {"cell": {"a": 11.684, "b": 4.838, "c": 9.288, "beta": 112.91}, "sites": [["La", "2a", 0, 0, 0], ["La", "4i", 0.3218, 0, 0.3556], ["Au", "4i", 0.3981, 0, 0.7281], ["In", "4i", 0.0214, 0, 0.3562], ["In", "4i", 0.258, 0, 0.9161]], "relaxed_in": "r²SCAN", "starting_structure": "a calculated one from the Alexandria database"}, "ground_state": {"method": "r²SCAN", "program": "dft", "energy_above_hull_meV_per_atom": 9, "magnetic_order": "none"}, "notes_on_the_results": {"notes": ["By Löwdin's projections in the DFT code, Au's d orbitals hold 9.59 electrons, and dxy + dx²−y² − (dxz + dyz)/2 − dz² is −0.04, with z along the axis of Vzz. These counts move charge from anions to cations, so they compare only between sites with like neighbours, and to about 0.03 electron. A positive imbalance makes Vzz more positive, but uneven p orbitals, which aren't counted, often outweigh it.", "The gradient at Au is less sure than the known error says. Those of linear gold(I) were 11 to 38% too small, and those of square-planar gold(III) up to 1.9 mm/s off, most of all where the measured one is near zero.", "At La1, La2, In1 and In2, a coarser mesh of k-points may change the gradient by up to a quarter, or by 0.04 × 10²¹ V/m² where it is small."]}, "run_times": {"this_property": ["r²SCAN single point with electric field gradients (9 atoms, 1,728 k-points): 67 s on 16 vCPUs (Intel Xeon).", "r²SCAN single point with electric field gradients on a coarser k-mesh as a check (9 atoms, 810 k-points): 70 s on 4 vCPUs (Intel Xeon).", "r²SCAN single point (9 atoms, 400 k-points): 17 s on 16 vCPUs (AMD EPYC).", "Together these used 27 vCPU-minutes."]}}